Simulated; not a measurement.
{"film": "CuAl2", "face": "θ-CuAl₂(101)", "precursor": "Cu(P(CH3)3)(acac)", "co_reactants": ["Al(CH3CH(CH2)CH3)3"], "abbreviations": {"CH3CH(CH2)CH3": "isobutyl, C4H9", "Hacac": "acetylacetone (enol), C5H8O2", "acac": "acetylacetonate, C5H7O2"}, "about": "A calculated cycle of thermal atomic layer deposition (ALD), in growth on one face of the film itself, so it says nothing of nucleation on another material. Its values are calculated, and use a measurement only where they say so. The precursor and the process may never have been tried, and volatility wasn't calculated. * marks an adsorbed species, (g) a gas and (s) a solid. Formulas show which atoms are joined, and no multiple bonds.", "caveat": "In rev-vdW-DF2's tests of this slab with Cl, CO and an adatom, a finer k-mesh than the energies' moved an energy of adsorption by up to 0.03 eV (2.5%), a wider cell (where the site was the same) by 0.01 eV (1.1%), and more held layers by 0.11 eV (10.4%), where the percentages are of those energies' mean size. By rev-vdW-DF2's static energies this ending would take up more Al even at the film's Al-poor limit, so a lone fragment here binds to a face that would probably be partly covered. The film is taken to be this form of the crystal, though it may grow in another, or be amorphous.", "series": ["Thermal ALD on θ-CuAl₂(101) with Al(CH3CH(CH2)CH3)3, in which the metal's precursor changes", "Thermal ALD on θ-CuAl₂(101) from Cu(P(CH3)3)(acac), in which the co-reactant changes", "Thermal ALD from Cu(P(CH3)3)(acac) and Al(CH3CH(CH2)CH3)3, in which the film or its face changes"], "conditions": "Cu(P(CH3)3)(acac) at 10 Pa for 2 s, then Al(CH3CH(CH2)CH3)3 at 100 Pa for 10 s, each followed by 5 s in vacuum.", "method": {"slab": "The slab was cut from the crystal at rev-vdW-DF2's lattice (a = 6.044, c = 4.870 Å), and is 6.3 Å thick, with its lowest 42% of atoms held and Al and Cu outermost. In rev-vdW-DF2 its surface energy is 20% above that of the lowest face that was tried, (001), at chemical potentials midway between those of the film's equilibria with its two neighbouring solids.", "dft": "Plane-wave PAW DFT in our DFT code. Each adsorbed fragment and each step was calculated alone on a slab about 11 to 14 Å wide. Learned potentials proposed poses and paths, and rev-vdW-DF2 gave the structures and the adsorbates' harmonic vibrations. r²SCAN+rVV10, optB88-vdW and RPBE are single points on those. optB88-vdW is close kin to rev-vdW-DF2, so their agreement shows little. RPBE has no dispersion, and can leave a molecule unbound on those structures, which acts as a false barrier to its landing, so its kinetics means little for bulky precursors.", "network": "The steps were listed by rule: the loss of each ligand, the scissions of small fragments, chosen transfers of H and of ligands, and the ways to volatile products. A step outside that list may be faster. A metal complex or silane that any of our cycles doses is taken only in the pose in which it lands, even where a step makes it on the face. Some have a form that is lower by 0.2 to about 2 eV, so such a step can be far too slow. A larger ligand breaks down only by the one or two routes that a rough search with the learned potential PET-MAD found easiest, and takes H in one order. That choice matters: for one Ru precursor, adding other cycles' carbon fragments cut the growth 7 to 600 times, and the precursor's own deposition thousands of times. The co-reactant by itself runs on all this cycle's steps, which depend on the precursor's ligands, so its own deposit, and whether growth counts as self-limited, can differ greatly between cycles on one face.", "rates": "Harmonic transition-state theory, on the adsorbates' own modes less a saddle's lowest, with those under 50 cm⁻¹ raised to that, and ideal gases with their full entropy. There's no tunnelling, and equivalent paths count once. Diffusion and a molecule's landing in its adsorbed state are assumed to have no barrier. An atom joins or leaves a solid, with no barrier, as a bare adatom. On a flat face a lone one usually lies well above the solid, so the last ligand may leave more easily at a real step or island. A metal atom can also do so with one of the face's O, as at a kink, and in a further run with one halogen. Either can give etching, which may or may not be real. Where DFT's layers of a compound film's own elements, or of Al or Zn, gather into islands, atoms also pass straight between those and the solids, which can speed etching as well as growth, though a step's values are a lone adatom's. Other atoms first have to leave theirs.", "simulation": "Our own mean-field rate equations, with 15 sites a nm² and nothing fitted to measurements, ran from the clean face for up to 100 cycles. Residues can go on building up for thousands, so even a growth that isn't marked as still changing may later fall, or stop. By-products never return, one with a metal, Si or B but no C or H leaves no faster than its vapour pressure in that functional allows (where it isn't also a reactant, and the calculated solids and 100 Pa of O2 can make it up; RPBE's is often many powers of ten above the others', and can give false etching), and the face keeps its structure. In a cycle, residues stay on top and block the face, and a solid that their chemical potentials favour is only noted. The precursor was also run by itself, on the steps that all its cycles on this face share, and once more with its metal's carbides, nitrides, oxides and phosphides free to grow and one atomic layer of the film within reach. Any carbon of its own can also become graphite, with no barrier, in a third such run, and in no other. In those three its own O, and its N except on a nitride, are crowded as its other fragments are. No other solid has a surface of its own, so the model can miss the growth of an oxide that ends a real window. The cycles ended sooner only where they repeated exactly, or were very slow to integrate. Any others are marked as still changing if their deposit varied by over 5% plus 0.005 atoms a nm² in the last 30, unless they swing. A swing's mean can depend on the time steps. The metal and each calculated compound of the film's two elements can grow, with no barrier to nucleation or to mixing, though a bare metal atom reaches a compound only through its pure solid, and one atomic layer of the earlier film can react in each cycle, or in the whole of a reactant's run by itself. Many windows rest on that depth. Bare foreign adatoms that are under 1e-20 a site name no solid, unless the face also holds islands of them, or bare carbon chains.", "crowding": "A fragment's binding weakens as in DFT's layers of it, or of one with the same two or more atoms other than H, and steeply beyond the densest, which a small cell can make too sharp for a large ligand. Any other, and NH3, is raised by the layer's spreading pressure times its van der Waals footprint, and if it's volatile by at most its binding. Any attraction in DFT's layers is left out, unless single atoms gather into islands. A gas with a calculated vapour pressure counts as volatile above 1e-4 Pa, a sharp switch that can itself start or stop the growth. Only this cycle's own layers lend their curves, so another cycle on this face may crowd the same fragment differently. A molecule that may lie on top of the layer takes almost no room, so one that evaporates slowly can pile up past a layer. A metal complex's saddle is raised as its reactants are, and any other by the mean of its two sides. There are no hydrogen bonds between unlike species, so NH3 and H2O are hindered too much. In 5678 of our rev-vdW-DF2 calculations of a fragment or a saddle in a layer of another, made after this rule was chosen, the mean rise was 0.52 eV, and 0.80 eV by this rule, whose mean error was 0.50 eV (77% of the rises' mean size). 40% of those layers were of O, CO, Cl or F, and 75% on pure metals. A full layer can jam, since a step's products need their whole size in it, which can give a false lack of growth. Growth can be very sensitive to those sizes: making one residue 7% smaller cut one cycle's a hundredfold, and giving fragments that differ only in H their own sizes, in place of one, moved some onsets by over 200 K, in several functionals alike. The model also assumes that H crowds only H, that bare metal atoms crowd only each other, that a co-reactant's own O, N, halogen, Si, B, Al or Zn species crowd only each other (but for O beside a halide or oxide precursor), and that all the rest crowd each other. In DFT's layers those groups do crowd each other. The assumption stands in for a real layer's defects and for reactions on top of it, so the groups' amounts can add up to more than a real face holds. One further run has a single group. Where a layer was calculated in two cells, and its lone fragment binds more strongly in the wider one than in the narrower, that gain is left out, as is any smaller repulsion."}, "checks_against_measurements": ["This model missed our pass mark against published processes (70% of each outcome right, and temperatures within 50 K, better than guessing their median and 75% in order). So did an earlier version, whose cases guided its changes. It ran at its own doses, on flat faces, and is fitted to no case, but wasn't built blind to any. Growth counted, self-limited or not, at any temperature that the paper tried, unless one foreign solid stayed favoured. The figures are rev-vdW-DF2's. Its new cases are too few for a pass. Of 6 processes that grew the metal, it grew it in 3, but all of those are just old cases with one more dose. In 6 that grew an oxide or a nitride, it grew no metal, but nothing else either. For 7 precursors, its temperatures of decomposition were a mean 219 K from the published ones (42% of the absolute temperature; +162 K with its sign), or 120 K (23%; +40 K) if their carbon can become graphite, against 85 K for guessing their median. Many of the published ones are only upper bounds, and one is disputed. On the old cases, which are no test of the changes, it grew the metal in 19 of the 24 that did (RPBE in 4, and rev-vdW-DF2 in 2 if every adsorbate crowds every other), and wrongly in 3 of the 11 that didn't. It was off by 78 K (16%; +58 K) in 18 lowest reported temperatures of growth, against 47 K for guessing, and by 267 K (50%; +255 K) in 8 of decomposition, or 126 K (24%; +37 K) with graphite, against 86 K. Temperatures outside 50 to 650 °C count as those ends, and without graphite 9 of the 15 precursors didn't decompose below 650 °C. Most of the processes that grew the metal burn the ligands of Ru, Rh or Ir, and none confirms the model's growth from a chloride, or of a silicide or an aluminide.", "The model also missed our pass mark on published processes for Co, Cu, Ni, Pt, W and four nitrides, with no silicide or aluminide among them. They were listed beforehand, but the model was then changed after runs on closely related cycles, and a few weren't calculated. In rev-vdW-DF2 it grew the metal in 13 of 15 that did (7 if every adsorbate crowds every other, and 4 in RPBE), though two of those were only a Cu precursor's own decomposition. The count stayed at 13 until more of nitrogen's steps were added, which made it 14, but that came after these results had been seen, so the gain is no test. It grew the metal in just 2 of 12 more that had been set aside as poorer tests. It grew a conducting nitride in 2 of 10 that did, and only from 450 °C. Of 28 that gave an oxide, another nitride or nothing, it wrongly grew the conductor in 11 (4 with that crowding), and nothing in 14. With O₂ or O₃ as the only co-reactant, all 12 processes of Co, Cu, Ni and W really gave oxides, but it gave the metal in 7. It was off by a mean 122 K (23% of the absolute temperature; +89 K with its sign) in 11 lowest reported temperatures of growth, most of all on the nitrides, against 79 K for guessing their median. In 11 temperatures of decomposition, many only bounds and none on Cu or Ni, it was off by 264 K (51%; +264 K), or 135 K (26%; +84 K) with graphite, against 66 K. Those figures count as 650 °C the 2 that didn't grow below that, and the 7 that didn't decompose (1 with graphite).", "Against the tabulated enthalpies of 26 whole reactions of 12 precursors (halides, carbonyls and RuO₄), for each molecule of precursor, the mean absolute error was 1.57 eV (47% of the mean size) in rev-vdW-DF2, 1.59 (47%) in r²SCAN+rVV10, 1.94 (57%) in optB88-vdW and 1.76 (52%) in RPBE. Every one was too far uphill in every method, so the methods' spread doesn't show this error. VASP repeated three of them in all but RPBE, and was a further 0.05 to 0.36 eV uphill (2% to 13% of the error). In rev-vdW-DF2, 93 differences between them of over 0.3 eV (5.1 on average) were 15% off, and 95% had the right sign. So rev-vdW-DF2 missed our pass mark (0.5 eV and 15%). For 3 that burn two precursors' ligands, the mean absolute error was 5.53 eV (8.9% of the mean size) in rev-vdW-DF2, 4.46 (7.1%) in r²SCAN+rVV10, 5.67 (9.1%) in optB88-vdW and 4.88 (7.8%) in RPBE. So rev-vdW-DF2 missed our pass mark (the same).", "Against 15 barriers of small molecules on Ru, Rh, Ir and NiAl, derived from measurements (three are those of functionals that match molecular beams, one of them RPBE), the mean absolute error was 0.41 eV (46% of the mean size) in rev-vdW-DF2, 0.50 (55%) in r²SCAN+rVV10, 0.35 (39%) in optB88-vdW and 0.16 (18%) in RPBE. On average rev-vdW-DF2 put the 7 from the gas 0.56 eV (77%) too low, the 5 splittings on the surface 0.29 eV (31%) too low and the 3 recombinations 0.28 eV (22%) too high. In rev-vdW-DF2, 29 differences between them of over 0.2 eV (0.87 on average) were 58% off, and 86% had the right sign. So rev-vdW-DF2 missed our pass mark (0.2 eV and 25%, with differences under 50% off and 85% right in sign). RPBE met it. Trends between faces are barely tested. No measured case had a halogen, a precursor or a large ligand, or was on Mo or a silicide.", "Against 9 binding energies of H, O and small molecules on Ru, Rh and Ir, derived from measurements, the mean absolute error was 0.33 eV (29% of the mean size) in rev-vdW-DF2, 0.49 (43%) in r²SCAN+rVV10, 0.33 (29%) in optB88-vdW and 0.29 (25%) in RPBE. In rev-vdW-DF2, all of them were too strong. RPBE's error is mostly that of NH₃ and two alkanes, which it binds too weakly or not at all. In rev-vdW-DF2, 7 differences between them of over 0.2 eV (0.61 on average) were 25% off, and 100% had the right sign. So rev-vdW-DF2 missed our pass mark (0.2 eV and 25%, with differences under 50% off and 85% right in sign). Trends between faces are barely tested. No measured case had a halogen, a precursor or a large ligand, or was on Mo or a compound."], "this_network": {"fragments": 76, "steps": {"with a saddle": 100, "with no saddle on their lowest proposed path": 3, "with an estimated top": 2}, "layers": 16}, "how_steps_are_given": "Each functional's list is the reaction energy and the barrier (electronic, in eV), and log10 of the rate constant per second at 200, 300 and 400 °C. All are for the bare face, and count from reactants that lie apart, so crowding changes them. A rate is the constant times each reactant's coverage, and a landing's is for one site at its dose's pressure. The bonds and the prefactor are rev-vdW-DF2's, and the prefactor goes with the electronic barrier at 300 °C. The lists of fastest steps rank only scissions, chosen transfers and desorption, and not additions or most other reverse steps, which may be faster.", "cycle": {"simulation": "rev-vdW-DF2's at 350 °C", "outcome": "growth, off the film's composition, with solid C favoured; the co-reactant by itself, from the clean face, goes on depositing its own metal", "its last cycle's balance for each Cu atom, to two figures, without traces but with side reactions, which an endless supply of gas can make huge": "8.9 Al(CH3CH(CH2)CH3)3(g) + Cu(P(CH3)3)(acac)(g) → 0.024 Cu2Al3(s) + 0.93 CuAl2(s) + 6 Al(s) + Al(CH3CH(CH2)CH3)2(acac)(g) + 0.12 CH3CH(CH3)CH3(g) + 25 CH3C(CH2)CH3(g) + P(CH3)3(g) + 12 H2(g)", "route": "One closed route along that cycle's net flows, for one unit of CuAl2. Others run beside it, so its net reaction needn't be the balance.", "net": {"reaction": "3 Al(CH3CH(CH2)CH3)3(g) + Cu(P(CH3)3)(acac)(g) → CuAl2(s) + Al(CH3CH(CH2)CH3)2(acac)(g) + 7 CH3C(CH2)CH3(g) + P(CH3)3(g) + 7/2 H2(g)", "electronic energy, and free energy at 200, 300 and 400 °C with each gas at 1 bar, in eV": {"rev-vdW-DF2": [2.03, -4.77, -5.97, -7.17], "r²SCAN+rVV10": [2.5, -4.29, -5.5, -6.7], "optB88-vdW": [2.29, -4.51, -5.71, -6.91], "RPBE": [0.84, -5.95, -7.15, -8.36]}, "agreement": "The functionals agree on the sign at 300 °C, where they differ by up to 1.65 eV, or 27% of its mean size.", "by_other_methods": {"about": "Enthalpy at 298 K, partly from measurement. The gases and the solid's free atoms are in each method, in Gaussians, with rev-vdW-DF2's vibrations. The atoms condense by their elements' measured enthalpies of sublimation (CRC Handbook, 2000), and a compound forms from its elements in rev-vdW-DF2. It has no spin–orbit coupling, whose lowering of a heavy atom would put deposition further downhill. No rate or simulation uses it. Against the tabulated enthalpies of 12 reductions of gaseous halides and oxides by H₂, the mean absolute error was 0.46 eV (20% of the mean size) in ωB97M-V, 0.55 (23%) in ωB97M(2) and 0.35 (15%) in CCSD(T). So ωB97M-V missed our pass mark (0.5 eV and 15%). On the 26 reactions by which the slabs' methods were checked, the mean absolute error was 0.72 eV (21% of the mean size) in ωB97M-V, 0.85 (25%) in ωB97M(2) and 0.32 (9.4%) in CCSD(T). On the 3 that burn ligands, the mean absolute error was 1.68 eV (2.7% of the mean size) in ωB97M-V, 1.68 (2.7%) in ωB97M(2) and 0.32 (2.1%) in CCSD(T) (on the 1 that gave a value). No scored case had Rh or Ir.", "enthalpy_at_25_°C_eV": {"CCSD(T)": 1.79, "ωB97M-V": 1.96, "ωB97M(2)": 2.26}}}, "doses": [{"dose": "Cu(P(CH3)3)(acac)", "sum": "Al(s) + Cu(P(CH3)3)(acac)(g) + 2 Al* → CuAl2(s) + Al(acac)* + P(CH3)3(g)", "steps": [{"step": "Cu(P(CH3)3)(acac)(g) → Cu(P(CH3)3)(acac)*", "rev-vdW-DF2": [-2.69, 0.0, 3.7, 3.7, 3.6], "r²SCAN+rVV10": [-3.04, 0.0, 3.7, 3.7, 3.6], "optB88-vdW": [-2.86, 0.0, 3.7, 3.7, 3.6], "RPBE": [-0.89, 0.0, 3.7, 3.7, 3.6]}, {"step": "Cu(P(CH3)3)(acac)* → Cu(P(CH3)3)* + acac*", "note": "Its lowest proposed path had no saddle. Any further barrier is the height of a pose on that path over the lowest one.", "rev-vdW-DF2": [-1.12, 0.02, 11.8, 11.8, 11.8], "r²SCAN+rVV10": [-1.24, 0.0, 12.6, 12.5, 12.4], "optB88-vdW": [-1.04, 0.07, 11.3, 11.4, 11.5], "RPBE": [-1.22, 0.19, 10.0, 10.4, 10.6], "log10_prefactor": 12.0}, {"step": "Cu(P(CH3)3)* → Cu* + P(CH3)3*", "rev-vdW-DF2": [0.28, 0.69, 5.2, 6.5, 7.3], "r²SCAN+rVV10": [0.28, 0.74, 4.6, 6.0, 7.0], "optB88-vdW": [0.3, 0.7, 5.1, 6.4, 7.3], "RPBE": [0.29, 0.77, 4.3, 5.7, 6.7], "bonds_at_the_saddle": "Cu–P 2.63 Å", "log10_prefactor": 12.5}, {"step": "P(CH3)3* → P(CH3)3(g)", "rev-vdW-DF2": [1.22, 1.22, 4.3, 6.4, 7.8], "r²SCAN+rVV10": [1.46, 1.46, 1.7, 4.3, 6.0], "optB88-vdW": [1.22, 1.22, 4.4, 6.4, 7.8], "RPBE": [0.47, 0.47, 12.4, 13.0, 13.1], "log10_prefactor": 17.1}, {"step": "Al(s) → Al*", "reaction_energy_eV": {"rev-vdW-DF2": 0.02, "r²SCAN+rVV10": -0.05, "optB88-vdW": 0.02, "RPBE": 0.04}}, {"step": "Al* + acac* → Al(acac)*", "note": "Its top is the highest of several saddles.", "rev-vdW-DF2": [-0.12, 0.63, 6.3, 7.5, 8.3], "r²SCAN+rVV10": [-0.12, 0.85, 3.9, 5.5, 6.6], "optB88-vdW": [-0.15, 0.57, 7.0, 8.0, 8.7], "RPBE": [0.15, 0.74, 5.2, 6.5, 7.5], "bonds_at_the_saddle": "Al–O 2.24 Å", "log10_prefactor": 13.0}, {"step": "Cu* → Cu(s)", "reaction_energy_eV": {"rev-vdW-DF2": 0.0, "r²SCAN+rVV10": 0.02, "optB88-vdW": -0.02, "RPBE": 0.13}}, {"step": "1/2 Cu(s) + Al* → 1/2 CuAl2(s)", "times": "2", "reaction_energy_eV": {"rev-vdW-DF2": -0.27, "r²SCAN+rVV10": -0.19, "optB88-vdW": -0.28, "RPBE": -0.27}}]}, {"dose": "Al(CH3CH(CH2)CH3)3", "sum": "3 Al(CH3CH(CH2)CH3)3(g) + Al(acac)* → Al(s) + Al(CH3CH(CH2)CH3)2(acac)(g) + 2 Al* + 7 CH3C(CH2)CH3(g) + 7/2 H2(g)", "steps": [{"step": "Al(CH3CH(CH2)CH3)3(g) → Al(CH3CH(CH2)CH3)3*", "times": "3", "rev-vdW-DF2": [-1.13, 0.0, 4.8, 4.7, 4.7], "r²SCAN+rVV10": [-1.15, 0.0, 4.8, 4.7, 4.7], "optB88-vdW": [-1.31, 0.0, 4.8, 4.7, 4.7], "RPBE": [0.48, 0.48, -5.6, -4.6, -3.9]}, {"step": "Al(CH3CH(CH2)CH3)3* → Al(CH3CH(CH2)CH3)2* + CH3CH(CH2)CH3*", "times": "3", "rev-vdW-DF2": [-0.6, 0.06, 11.0, 11.2, 11.3], "r²SCAN+rVV10": [-0.83, 0.0, 11.9, 11.9, 11.9], "optB88-vdW": [-0.55, 0.09, 10.8, 10.9, 11.1], "RPBE": [-0.77, 0.21, 9.5, 9.9, 10.2], "bonds_at_the_saddle": "Al–C 2.10 Å", "log10_prefactor": 11.7}, {"step": "Al(CH3CH(CH2)CH3)2* → Al(CH3CH(CH2)CH3)* + CH3CH(CH2)CH3*", "times": "3", "rev-vdW-DF2": [-0.03, 0.51, 7.2, 8.1, 8.8], "r²SCAN+rVV10": [-0.21, 0.35, 8.9, 9.6, 10.0], "optB88-vdW": [0.1, 0.59, 6.4, 7.4, 8.2], "RPBE": [-0.27, 0.58, 6.5, 7.5, 8.3], "bonds_at_the_saddle": "Al–C 2.67 Å", "log10_prefactor": 12.6}, {"step": "Al(CH3CH(CH2)CH3)* → Al* + CH3CH(CH2)CH3*", "times": "3", "rev-vdW-DF2": [0.06, 0.76, 4.5, 5.9, 6.8], "r²SCAN+rVV10": [-0.02, 0.8, 4.1, 5.5, 6.5], "optB88-vdW": [0.06, 0.78, 4.3, 5.7, 6.7], "RPBE": [0.2, 0.97, 2.2, 4.0, 5.2], "bonds_at_the_saddle": "Al–C 2.37 Å", "log10_prefactor": 12.5}, {"step": "Al(acac)* + CH3CH(CH2)CH3* → Al(CH3CH(CH2)CH3)(acac)*", "rev-vdW-DF2": [-0.71, 0.35, 8.3, 8.9, 9.4], "r²SCAN+rVV10": [-0.55, 0.39, 7.9, 8.6, 9.1], "optB88-vdW": [-0.84, 0.26, 9.2, 9.7, 10.0], "RPBE": [-0.53, 0.59, 5.7, 6.8, 7.6], "bonds_at_the_saddle": "Al–C 2.46 Å", "log10_prefactor": 12.0}, {"step": "Al(CH3CH(CH2)CH3)(acac)* + CH3CH(CH2)CH3* → Al(CH3CH(CH2)CH3)2(acac)*", "rev-vdW-DF2": [0.73, 1.19, -0.4, 3.3], "r²SCAN+rVV10": [0.87, 1.23, -0.8, 1.5, 3.0], "optB88-vdW": [0.71, 1.23, -0.8, 1.4, 3.0], "RPBE": [0.83, 1.43, -2.9, -0.3, 1.5], "bonds_at_the_saddle": "Al–C 2.52 Å", "log10_prefactor": 12.3}, {"step": "Al(CH3CH(CH2)CH3)2(acac)* → Al(CH3CH(CH2)CH3)2(acac)(g)", "rev-vdW-DF2": [1.21, 1.21, 8.1, 10.3, 11.8], "r²SCAN+rVV10": [1.32, 1.32, 6.8, 9.3, 10.9], "optB88-vdW": [1.4, 1.4, 6.0, 8.5, 10.3], "RPBE": [-0.92, 0.0, 13.0, 13.1, 13.1], "log10_prefactor": 20.9}, {"step": "CH3CH(CH2)CH3* → CH3C(CH2)CH3* + H*", "times": "7", "rev-vdW-DF2": [0.55, 1.03, 3.1, 4.8, 6.0], "r²SCAN+rVV10": [0.52, 1.12, 2.2, 4.0, 5.3], "optB88-vdW": [0.56, 1.07, 2.7, 4.4, 5.7], "RPBE": [0.58, 1.19, 1.5, 3.4, 4.8], "bonds_at_the_saddle": "C–H 1.70 Å", "log10_prefactor": 13.9}, {"step": "CH3C(CH2)CH3* → CH3C(CH2)CH3(g)", "times": "7", "rev-vdW-DF2": [0.47, 0.47, 11.3, 11.9, 12.4], "r²SCAN+rVV10": [0.57, 0.57, 10.2, 11.0, 11.6], "optB88-vdW": [0.52, 0.52, 10.7, 11.5, 12.0], "RPBE": [-0.16, 0.0, 13.0, 13.1, 13.1], "log10_prefactor": 16.1}, {"step": "2 H* → H2*", "times": "7/2", "rev-vdW-DF2": [0.45, 1.13, 3.9, 5.4], "r²SCAN+rVV10": [0.78, 1.2, 1.1, 3.3, 4.8], "optB88-vdW": [0.41, 1.2, 1.1, 3.3, 4.9], "RPBE": [0.34, 1.17, 1.5, 3.6, 5.1], "bonds_at_the_saddle": "H–H 1.23 Å", "log10_prefactor": 13.9}, {"step": "H2* → H2(g)", "times": "7/2", "rev-vdW-DF2": [0.04, 0.04, 11.5, 11.4, 11.4], "r²SCAN+rVV10": [0.04, 0.04, 11.6, 11.5, 11.4], "optB88-vdW": [0.06, 0.06, 11.4, 11.3, 11.3], "RPBE": [-0.01, 0.0, 12.1, 11.9, 11.7], "log10_prefactor": 11.8}, {"step": "Al* → Al(s)", "reaction_energy_eV": {"rev-vdW-DF2": -0.02, "r²SCAN+rVV10": 0.05, "optB88-vdW": -0.02, "RPBE": -0.04}}]}]}, "competing_reactions": {"fastest_steps_of_each_reactant_and_ligand": {"Cu(P(CH3)3)(acac)*": [{"step": "Cu(P(CH3)3)(acac)* → Cu(P(CH3)3)* + acac*", "values": "as above"}, {"step": "Cu(P(CH3)3)(acac)* → Cu(acac)* + P(CH3)3*", "rev-vdW-DF2": [-0.62, 0.26, 10.1, 10.5, 10.9], "r²SCAN+rVV10": [-0.76, 0.35, 9.1, 9.8, 10.2], "optB88-vdW": [-0.53, 0.26, 10.1, 10.5, 10.9], "RPBE": [-0.69, 0.34, 9.2, 9.8, 10.3], "bonds_at_the_saddle": "Cu–P 2.89 Å", "log10_prefactor": 12.8}, {"step": "Cu(P(CH3)3)(acac)* → Cu(CH3C(O)CHC(CH2)O)(P(CH3)3)* + H*", "note": "Its top isn't a converged saddle, but is held where a learned potential's was.", "rev-vdW-DF2": [-0.18, 0.81, 5.4, 6.6, 7.5], "r²SCAN+rVV10": [-0.25, 0.72, 6.4, 7.4, 8.2], "optB88-vdW": [-0.14, 0.86, 4.9, 6.2, 7.1], "RPBE": [0.21, 1.07, 2.6, 4.3, 5.5], "log10_prefactor": 13.7}, {"step": "Cu(P(CH3)3)(acac)* → Cu(P(CH3)3)(acac)(g)", "rev-vdW-DF2": [2.69, 2.69, -9.1, -4.3, -0.9], "r²SCAN+rVV10": [3.04, 3.04, -12.9, -7.4, -3.6], "optB88-vdW": [2.86, 2.86, -10.9, -5.8, -2.2], "RPBE": [0.89, 0.89, 10.0, 11.5, 12.5], "log10_prefactor": 19.3}], "Al(CH3CH(CH2)CH3)3*": [{"step": "Al(CH3CH(CH2)CH3)3* → Al(CH3CH(CH2)CH3)2* + CH3CH(CH2)CH3*", "values": "as above"}, {"step": "Al(CH3CH(CH2)CH3)3* → Al(CH3CH(CH2)CH3)3(g)", "rev-vdW-DF2": [1.13, 1.13, 6.3, 8.3, 9.7], "r²SCAN+rVV10": [1.15, 1.15, 6.1, 8.1, 9.5], "optB88-vdW": [1.31, 1.31, 4.4, 6.7, 8.3], "RPBE": [-0.48, 0.0, 13.0, 13.1, 13.1], "log10_prefactor": 18.2}], "acac*": [{"step": "acac* → CH3CCHC(CH3)O* + O*", "rev-vdW-DF2": [-0.79, 0.41, 7.7, 8.3, 8.8], "r²SCAN+rVV10": [-0.97, 0.46, 7.2, 7.9, 8.4], "optB88-vdW": [-0.95, 0.36, 8.2, 8.8, 9.1], "RPBE": [0.22, 1.1, 0.3, 2.3, 3.6], "bonds_at_the_saddle": "C–O 1.94 Å", "log10_prefactor": 12.0}, {"step": "acac* → CH3C(O)CHC(CH2)O* + H*", "rev-vdW-DF2": [0.11, 1.04, 2.7, 4.3, 5.5], "r²SCAN+rVV10": [0.02, 1.05, 2.6, 4.2, 5.4], "optB88-vdW": [0.16, 1.06, 2.5, 4.1, 5.3], "RPBE": [0.54, 1.29, 0.1, 2.1, 3.6], "bonds_at_the_saddle": "C–H 1.70 Å", "log10_prefactor": 13.5}], "P(CH3)3*": [{"step": "P(CH3)3* → P(CH3)3(g)", "values": "as above"}, {"step": "P(CH3)3* → P(CH3)2* + CH3*", "rev-vdW-DF2": [-0.06, -6.0, -2.7, -0.4], "r²SCAN+rVV10": [-0.16, 1.9, -7.0, -3.6, -1.1], "optB88-vdW": [-0.1, 1.81, -6.0, -2.7, -0.4], "RPBE": [-0.01, 2.01, -8.1, -4.5, -1.9], "bonds_at_the_saddle": "P–C 2.46 Å", "log10_prefactor": 13.2}], "CH3CH(CH2)CH3*": [{"step": "CH3CH(CH2)CH3* → CH3C(CH2)CH3* + H*", "values": "as above"}]}, "the_precursor_alone": {"about": "One dose and purge of the precursor on the clean face at 400 °C, in rev-vdW-DF2's simulation.", "gases_given_off_less_taken_up_per_nm2": {"H2(g)": 5.2, "Cu(P(CH3)3)(acac)(g)": -4.3, "P(CH3)3(g)": 4.3, "CH3CCH(g)": 0.44, "C2H2(g)": 0.21, "CH3CHCHC(CH3)O(g)": 0.046, "C2H4(g)": 0.0058}, "left_on_each_nm2": {"O*": 5.0, "CHCC*": 3.0, "Al*": 2.7, "Cu*": 2.4, "CH3CCHCCH2*": 0.3}, "one_of_its_routes": "1/2 CuAl2(s) + Cu(P(CH3)3)(acac)(g) → Al(acac)* + 3/2 Cu* + P(CH3)3(g)", "steps": [{"step": "Cu(P(CH3)3)(acac)(g) → Cu(P(CH3)3)(acac)*", "values": "as above"}, {"step": "Cu(P(CH3)3)(acac)* → Cu(P(CH3)3)* + acac*", "values": "as above"}, {"step": "Cu(P(CH3)3)* → Cu* + P(CH3)3*", "values": "as above"}, {"step": "P(CH3)3* → P(CH3)3(g)", "values": "as above"}, {"step": "1/2 CuAl2(s) → 1/2 Cu(s) + Al*", "reaction_energy_eV": {"rev-vdW-DF2": 0.27, "r²SCAN+rVV10": 0.19, "optB88-vdW": 0.28, "RPBE": 0.27}}, {"step": "Al* + acac* → Al(acac)*", "values": "as above"}, {"step": "Cu(s) → Cu*", "times": "1/2", "reaction_energy_eV": {"rev-vdW-DF2": 0.0, "r²SCAN+rVV10": -0.02, "optB88-vdW": 0.02, "RPBE": -0.13}}]}, "by_thermodynamics": {"about": "Each reactant's most favourable overall reaction by itself or with the film, whatever its rate, among the calculated solids and this network's gases, by rev-vdW-DF2's free energy at 300 °C.", "Cu(P(CH3)3)(acac)": {"reaction": "14 CuAl2(s) + Cu(P(CH3)3)(acac)(g) → 2/3 Al2O3(s) + 8/3 Al4C3(s) + 15 CuAl(s) + AlP(s) + 8 H2(g)", "electronic energy, and free energy at 200, 300 and 400 °C with each gas at 1 bar, in eV": {"rev-vdW-DF2": [-9.52, -13.74, -14.25, -14.76], "r²SCAN+rVV10": [-11.2, -15.43, -15.93, -16.45], "optB88-vdW": [-11.58, -15.81, -16.31, -16.83], "RPBE": [-4.78, -9.0, -9.51, -10.02]}, "agreement": "The functionals agree on the sign at 300 °C, where they differ by up to 6.80 eV, or 49% of its mean size."}, "Al(CH3CH(CH2)CH3)3": {"reaction": "15 CuAl2(s) + Al(CH3CH(CH2)CH3)3(g) → 4 Al4C3(s) + 15 CuAl(s) + 27/2 H2(g)", "electronic energy, and free energy at 200, 300 and 400 °C with each gas at 1 bar, in eV": {"rev-vdW-DF2": [-0.11, -8.96, -10.18, -11.41], "r²SCAN+rVV10": [-1.22, -10.07, -11.29, -12.53], "optB88-vdW": [-2.21, -11.07, -12.28, -13.52], "RPBE": [4.14, -4.71, -5.93, -7.16]}, "agreement": "The functionals agree on the sign at 300 °C, where they differ by up to 6.35 eV, or 64% of its mean size."}}, "decomposition_in_the_gas": {"method": "Single points in Gaussian bases in our DFT code, on PBE0-D3(BJ) structures, for the single steps that a search with the learned potential OrbMol-v2 found likeliest. Saddles have transition-state theory's rates, and bonds that break without one a ceiling, from rejoining at every collision. The rates are for 10 Pa of the vapour in 100 Pa of N2, and are forward ones alone, so less is lost where the products rejoin. Surfaces, chains and routes of several steps aren't counted, and can be far faster. Against 5 measured rates of silanes' and aluminium alkyls' eliminations at high pressure, the rates were off by a mean factor of 18.1 in ωB97M-V, 19.8 in PBE0-D3(BJ) and 86.0 in r²SCAN-D4. As free-energy barriers, in ωB97M-V, 8 differences between them of over 0.2 eV (0.68 on average) were 29% off, and 100% had the right sign. So ωB97M-V missed our pass mark (tenfold, with differences under 50% off and 85% right in sign). No transition metal's rate was checked, nor the slowing at low pressure. These rates aren't in the simulation.", "Cu(P(CH3)3)(acac)": {"fastest_at_400_°C": "Cu(P(CH3)3)(acac) → Cu(acac) + P(CH3)3", "log10 of a ceiling on the calculated channels' forward rate per second at 200, 300 and 400 °C": {"ωB97M-V": [-0.7, 2.6, 4.8], "PBE0-D3(BJ)": [-2.0, 1.4, 3.9], "r²SCAN-D4": [-4.5, -0.6, 2.1], "ωB97M(2)": [-3.0, 0.6, 3.1], "CCSD(T)": [-1.6, 4.1]}}, "Al(CH3CH(CH2)CH3)3": {"fastest_at_400_°C": "Al(CH3CH(CH2)CH3)3 → AlH(CH3CH(CH2)CH3)2 + CH3C(CH2)CH3", "doubts": ["Some of these results are doubtful; see the notes after them."], "log10 of the calculated channels' forward rate per second at 200, 300 and 400 °C": {"ωB97M-V": [1.4, 3.6, 5.1], "PBE0-D3(BJ)": [2.2, 4.3, 5.7], "r²SCAN-D4": [3.6, 5.4, 6.4], "ωB97M(2)": [1.1, 3.3, 4.9], "CCSD(T)": [1.1, 3.3, 4.9]}, "notes_on_the_results": {"doubts": ["This molecule is one of the check's. At 140 °C and high pressure, ωB97M-V's rate for single molecules is 280 times too fast."]}}}}, "simulated_growth": {"about": "Simulated every 25 °C. Growth is the metal's atoms a nm² in the last cycle, and counts from 0.15. It's unlimited, as in chemical vapour deposition, if it's over 30 or if a dose of the precursor by itself still deposits over a quarter as much after 200 to 1,900 s of it, on the shared steps, which lack any traps or routes that this cycle's add. That deposit may then still be changing, by tenfold or more. What one reactant deposits otherwise is named at about that share, and etching is a net loss of the metal. Such rates assume an endless supply of gas. Self-limited growth needn't be saturated, since the cycle may clear the residues that stop a reactant by itself. A window is where growth is self-limited, the metal's share of the deposit is within 9 at.% of the film's, the precursor doesn't go on depositing with its residues, and no foreign solid is named. One is named only if it's favoured at the end of every dose (in unlimited growth, of the precursor's), among the elements and the incomplete set of compounds, nearly all binary, that were calculated. The face also has to hold over one atom a nm² of each of its foreign elements, even if only in whole ligands, so a solid may be favoured within a window too. Of several, the one that gains most for each of its atoms is named, though another may be more stable. Where the cycles swing, and no solid passes that test in all of them, one that passes it in over half of them is named. All four functionals put every checked deposition from a halide, a carbonyl or RuO4 too far uphill, by about half of its enthalpy's mean size, so a lack of growth, or etching, may be false even where they agree.", "doubt": "Any metal from the precursor by itself grows at this compound face's rates, though it would soon cover the face, so such growth may be false. As the precursor lands, a ligand already lets go of much of its hold on the metal, so its binding includes that, and its first barriers aren't those of the whole molecule. Whether a search finds such a form is partly chance, and can make similar precursors' binding differ by over 2 eV. The precursor's carbon has no sink in the model's main runs, so any that stays shuts the face, and limits the growth by assumption. A lack of deposition by the precursor alone, or a window's upper end, is therefore no sign that it's stable. In the other limit, if its carbon can also become graphite with no barrier, which may be too easy, the precursor alone still stops up to 650 °C in rev-vdW-DF2. Other residues, or fragments that don't reach bare C, can still shut the face, so that is no sign of stability either. At 300 °C in rev-vdW-DF2; 350 °C in optB88-vdW, where no growth is given, Cu starts to deposit within 200 more cycles, though perhaps not as the pure film. A functional was run so long at one temperature at most, so growth may start late at others too. At 325 °C in rev-vdW-DF2; 400 °C in r²SCAN+rVV10 the cycles don't settle, but swing, and their mean is given. Such swings need the model's uniform layer, and may not be real. Near or below the simulated amounts of O*, DFT's layers rebuild the face or react, so their saturation is unsure, and a real face may go on reacting.", "rev-vdW-DF2": {"outcomes": {"50 °C": "no growth of CuAl2, with solid Al2O3 favoured", "75 to 100 °C": "no growth of CuAl2, with solid Al2O3 favoured; the co-reactant by itself, from the clean face, goes on depositing its own metal", "125 to 300 °C": "no growth of CuAl2, with solid C favoured; the co-reactant by itself, from the clean face, goes on depositing its own metal", "325 °C": "the cycles deposit an excess of the co-reactant's metal, with solid Al2O3 favoured; the co-reactant by itself, from the clean face, goes on depositing its own metal", "350 °C": "growth, off the film's composition, with solid C favoured; the co-reactant by itself, from the clean face, goes on depositing its own metal", "375 °C": "growth, off the film's composition, with solid Al2O3 favoured; the co-reactant by itself, from the clean face, goes on depositing its own metal", "400 to 525 °C": "the cycles deposit an excess of the co-reactant's metal, off the film's composition, with solid Al2O3 favoured; the co-reactant by itself, from the clean face, goes on depositing its own metal", "550 °C": "unlimited growth, off the film's composition, with solid Al2O3 favoured; the co-reactant by itself, from the clean face, goes on depositing its own metal", "575 to 650 °C": "unlimited growth, off the film's composition, with solid C favoured; the co-reactant by itself, from the clean face, goes on depositing its own metal"}, "°C": [100, 150, 200, 250, 300, 350, 400], "Cu in a cycle": [0, 0, 0, 0, 0, 1.3, 0.65], "Al in a cycle": [0, 0, 0, 0, 0, 10, 42], "Cu from the precursor alone, with no sink for its carbon": [0, 0, 0, 0, 0, 0, 0], "Cu from the precursor alone, if its residues can form solids, and its carbon graphite, with no barrier": [0, 0, 0, 0, 0.013, 0.007, 0], "atoms from Al(CH3CH(CH2)CH3)3 alone, in one dose after a long exposure of the clean face": [320, 5100, 50000, 330000, 1400000, 2900000], "still_changing_in_the_last_cycle": "350 to 525 °C", "where_the_layer_swings_from_cycle_to_cycle_so_that_the_last_ones'_mean_is_given": "325 °C", "at_300_°C_where_the_cycles_give_no_growth": {"left_on_each_nm2": {"O*": 6.7}, "Cu in a cycle, as the mean of the last 20 of 200 more": 0.19, "most_limiting_step": "The face is still slowly filling with O, of which the doses remove less than they bring."}}, "r²SCAN+rVV10": {"outcomes": {"50 to 75 °C": "no growth of CuAl2, with solid Al2O3 favoured", "100 to 125 °C": "no growth of CuAl2, with solid Al2O3 favoured; the co-reactant by itself, from the clean face, goes on depositing its own metal", "150 to 375 °C": "no growth of CuAl2, with solid C favoured; the co-reactant by itself, from the clean face, goes on depositing its own metal", "400 to 450 °C": "growth, off the film's composition, with solid C favoured; the co-reactant by itself, from the clean face, goes on depositing its own metal", "475 to 650 °C": "the cycles deposit an excess of the co-reactant's metal, off the film's composition, with solid Al2O3 favoured; the co-reactant by itself, from the clean face, goes on depositing its own metal"}, "°C": [100, 150, 200, 250, 300, 350, 400], "Cu in a cycle": [0, 0, 0, 0, 0, 0, 1.1], "Al in a cycle": [0, 0, 0, 0, 0, 0, 6.4], "Cu from the precursor alone, with no sink for its carbon": [0, 0, 0, 0, 0, 0, 0], "Cu from the precursor alone, if its residues can form solids, and its carbon graphite, with no barrier": [0, 0, 0, 0, 0.0055, 0.015, 0], "atoms from Al(CH3CH(CH2)CH3)3 alone, in one dose after a long exposure of the clean face": [1.2, 42, 750, 8400, 65000, 360000, 1400000], "still_changing_in_the_last_cycle": "450 to 600 °C", "where_the_layer_swings_from_cycle_to_cycle_so_that_the_last_ones'_mean_is_given": "400 to 425 °C", "C left in broken ligands by its first dose": [12, 12], "at_375_°C_where_the_cycles_give_no_growth": {"most_limiting_step": "The face is still slowly filling with C, of which the doses remove less than they bring."}}, "optB88-vdW": {"outcomes": {"50 °C": "no growth of CuAl2, with solid Al2O3 favoured", "75 to 125 °C": "no growth of CuAl2, with solid Al2O3 favoured; the co-reactant by itself, from the clean face, goes on depositing its own metal", "150 to 350 °C": "no growth of CuAl2, with solid C favoured; the co-reactant by itself, from the clean face, goes on depositing its own metal", "375 to 450 °C": "growth, off the film's composition, with solid Al2O3 favoured; the co-reactant by itself, from the clean face, goes on depositing its own metal", "475 to 500 °C": "the cycles deposit an excess of the co-reactant's metal, off the film's composition, with solid Al2O3 favoured; the co-reactant by itself, from the clean face, goes on depositing its own metal", "525 to 575 °C": "the cycles deposit an excess of the co-reactant's metal, with solid Al2O3 favoured; the co-reactant by itself, from the clean face, goes on depositing its own metal", "600 to 650 °C": "unlimited growth, off the film's composition, with solid C favoured; the co-reactant by itself, from the clean face, goes on depositing its own metal"}, "°C": [100, 150, 200, 250, 300, 350, 400], "Cu in a cycle": [0, 0, 0, 0, 0.008, 0, 0.41], "Al in a cycle": [0, 0, 0, 0, 0, 0.014, 6.3], "Cu from the precursor alone, with no sink for its carbon": [0, 0, 0, 0, 0, 0, 0], "Cu from the precursor alone, if its residues can form solids, and its carbon graphite, with no barrier": [0, 0, 0, 0, 0.0096, 0, 0], "atoms from Al(CH3CH(CH2)CH3)3 alone, in one dose after a long exposure of the clean face": [2.5, 76, 1400, 15000, 120000, 620000, 2400000], "still_changing_in_the_last_cycle": "275, 350 and 450 to 575 °C", "C left in broken ligands by its first dose": [8.9], "at_350_°C_where_the_cycles_give_no_growth": {"left_on_each_nm2": {"O*": 14, "Al(CH3CH(CH2)CH3)(acac)*": 0.35}, "Cu in a cycle, as the mean of the last 20 of 200 more": 0.35, "most_limiting_step": "None was confirmed. Making CH3CH(CH2)CH3* → CH3C(CH2)CH3* + H* ten times faster both ways raises the growth a few cycles later from 0.0036 to 0.35, the most of 20 tried that pile up no residue, but that gain fades. Over the last 20 of 200 more cycles the mean growth is 0.35 with that haste, and 0.35 without. No other step was followed so long."}}, "RPBE": {"outcomes": {"50 to 150 °C": "no growth of CuAl2, with solid Al2O3 favoured", "175 to 350 °C": "no growth of CuAl2, with solid C favoured", "375 to 550 °C": "no growth of CuAl2, with solid Al2O3 favoured", "575 to 650 °C": "unlimited growth, off the film's composition, with solid Al2O3 favoured"}, "°C": [100, 150, 200, 250, 300, 350, 400], "Cu in a cycle": [0, 0, 0, 0, 0, 0, 0], "Al in a cycle": [0, 0, 0, 0, 0, 0, 0], "Cu from the precursor alone, with no sink for its carbon": [0, 0, 0, 0, 0, 0.016, 0.011], "Cu from the precursor alone, if its residues can form solids, and its carbon graphite, with no barrier": [0, 0, 0, 0, 0, 0.019, 0.01], "still_changing_in_the_last_cycle": "350 and 575 to 600 °C", "C left in broken ligands by its first dose": [1.5, 8.9], "at_400_°C_where_the_cycles_give_no_growth": {"left_on_each_nm2": {"O*": 12, "Al*": 3.4, "Cu*": 3.0, "CHCC*": 0.17}, "most_limiting_step": "C* + O* → CO*, in the dose and purge of Al(CH3CH(CH2)CH3)3. Its barrier on the bare face is 1.85 eV. Made ten times faster both ways, it raises the growth a few cycles later from 0.0003 to 0.00079, the most of 1 tried that pile up no residue. Over the last 20 of 200 more cycles the mean growth is 0.00063 with that haste, and 0.00015 without."}}, "rev-vdW-DF2, if every adsorbate crowds every other": {"50 to 75 °C": "no growth of CuAl2, with solid Al2O3 favoured", "100 to 200 °C": "no growth of CuAl2, with solid Al2O3 favoured; the co-reactant by itself, from the clean face, goes on depositing its own metal", "225 to 425 °C": "no growth of CuAl2, with solid C favoured; the co-reactant by itself, from the clean face, goes on depositing its own metal", "450 to 625 °C": "no growth of CuAl2, with solid Al2O3 favoured; the co-reactant by itself, from the clean face, goes on depositing its own metal", "650 °C": "unlimited growth, off the film's composition, with solid Al2O3 favoured; the co-reactant by itself, from the clean face, goes on depositing its own metal"}}, "one_simulated_cycle": {"about": "Cycle 100 of rev-vdW-DF2's simulation at 350 °C, on each nm². Only the largest amounts are given.", "doses": [{"dose": "Cu(P(CH3)3)(acac)", "gases_given_off_less_taken_up": {"P(CH3)3(g)": 1.3, "Cu(P(CH3)3)(acac)(g)": -1.3, "Al(CH3CH(CH2)CH3)2(acac)(g)": 0.011}, "left_after_its_purge": {"O*": 14, "Al*": 13, "Al(acac)*": 1.2, "Al(CH3CH(CH2)CH3)(acac)*": 0.12}, "change_in_solids": {"Al(s)": -3.7, "CuAl2(s)": 1.2, "Cu2Al3(s)": 0.033, "CuAl(s)": 0.025}}, {"dose": "Al(CH3CH(CH2)CH3)3", "gases_given_off_less_taken_up": {"CH3C(CH2)CH3(g)": 32, "H2(g)": 16, "Al(CH3CH(CH2)CH3)3(g)": -12, "Al(CH3CH(CH2)CH3)2(acac)(g)": 1.3, "CH3CH(CH3)CH3(g)": 0.15}, "left_after_its_purge": {"O*": 14, "Al*": 13, "Al(CH3CH(CH2)CH3)*": 0.14}, "change_in_solids": {"Al(s)": 12}}]}, "simulated_window_up_to_400_°C": {"rev-vdW-DF2": "none", "r²SCAN+rVV10": "none", "optB88-vdW": "none", "RPBE": "none", "agreement": "No functional has one.", "rev-vdW-DF2, if every adsorbate crowds every other": "none"}}